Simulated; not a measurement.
{"formula": "YNbO4", "space_group": "I4_1/a", "property": "point defect", "of": {"defect": "W on Nb's site"}, "method": {"name": "r²SCAN supercell at one k-point, searched from several starting structures in PBEsol, relaxed in VASP, given its energies by single points in our DFT code, corrected for its size, and set against HSE06's band edges", "program": "VASP 6.6.1 for the supercells' structures, with our DFT code for their energies, our DFT code for the band edges and the permittivity, our DFT code for the search for higher spins, and pydefect 0.10.1 for the correction", "known_error": "Twenty donors' levels were 0.15 eV from measured ones on average, but the seven deeper than 0.1 eV were 0.4 off and the worst 1.4; formation energies were 0.5 eV off for Schottky and Frenkel pairs, nearly all in halides, and a like calculation of neutral oxygen vacancies was 0.8 eV off. All those tests but the oxygen vacancies' had VASP's energies for the supercells, and not our DFT code's. For those energies the cells weren't relaxed again in our DFT code, which would usually change the energies only slightly. A capture's relaxation and emission peak are more sensitive to that."}, "notes": ["Charges from +1 to −1 were calculated, in a supercell of 60 atoms whose images lie 9.9 Å apart. There, at one mean-value k-point, away from Γ, VASP relaxed nine defect structures with PBEsol, and then, with r²SCAN, the best at each charge that the defect held. A relaxation stops, often at its first step in the second functional, once it is predicted to gain under 4 meV more in the first or 8 meV in the second, and that gain is counted. One that runs out of steps may have up to 50 meV left. The size correction (after Kumagai and Oba) uses a static permittivity of 14 to 21 by axis.", "Where W has a partly filled d or f shell, its levels are less sure, since r²SCAN misplaces such a shell.", "The remaining notes are on the crystal's structure and ground state.", "A measured crystal that otherwise matches it is reported with a distortion to a lower symmetry, which the calculated one lacks.", "In a wide-gap oxide of Ti, V, Nb, Ta, Mo or W, the gap in r²SCAN is typically 0 to 15% below the measured edge of absorption, by our tests."], "caution": "Some of these results are doubtful; see the notes after them.", "structure": {"origin_choice": 2, "cell": {"a": 5.198, "c": 10.983}, "sites": [["Y", "4a", 0, 0.25, 0.125], ["Nb", "4b", 0, 0.25, 0.625], ["O", "16f", 0.1774, 0, 0.2853]], "relaxed_in": "r²SCAN", "starting_structure": "a calculated one from the Materials Project"}, "values": {"host_band_gap_eV": 5.46, "stable_charges": [1, 0, -1], "transition_levels": [{"charges": "+1/0", "above_valence_band_eV": 4.19, "below_conduction_band_eV": 1.26}, {"charges": "0/-1", "above_valence_band_eV": 5.06, "below_conduction_band_eV": 0.39}], "formation_energy_with_fermi_level_at_valence_band_top_eV": {"+1": -3.65, "0": 0.54, "-1": 5.6}, "formation_energy_with_fermi_level_in_mid_gap_eV": -0.92, "growth_for_these_energies": {"favours_the_defect": "most", "chemical_potentials_from_elements_at_0_K_eV": {"W": 0.0, "Nb": -2.66}, "in_equilibrium_with": ["solid WO₂ from the Materials Project", "solid Y₂WO₆ from the Materials Project"]}, "unpaired_electrons": {"+1": 0, "0": 1, "-1": 2}, "capture_of_a_carrier": {"charge_before": 0, "captures": "hole", "zero_phonon_line_eV": 4.19, "relaxation_energy_eV": null, "mean_phonon_energy_meV": null, "huang_rhys_factor": null, "classical_barrier_to_nonradiative_capture_eV": null, "emission_peak_if_radiative_eV": null, "emission_width_at_300_K_eV": null}}, "ground_state": {"method": "r²SCAN", "program": "our DFT code", "energy_above_hull_meV_per_atom": 0, "magnetic_order": "none"}, "notes_on_the_results": {"notes": ["Aligned by the mean electrostatic potential, HSE06's valence-band top lies 0.71 eV below r²SCAN's, and its conduction-band bottom 0.44 eV above r²SCAN's, whose gap is 4.31 eV with the supercell's settings. Unless it is said below, a deep level stays put while those edges move, so its depth changes by that edge's shift.", "The formation energies and levels are from single points in our DFT code with r²SCAN, at the same k-point, on the structures that VASP relaxed: the perfect cell's and the defect's at charges of +1, 0 and −1. The elements' energies are our DFT code's too, as the chemical potentials are. The structures, the spins, the orbitals that decide which states count and the relaxation that follows a capture are VASP's. So are r²SCAN's own gap and band edges above, and the energy by which the perfect crystal traps a carrier, which therefore compares only roughly with the energies here.", "At a charge of +1, it has 4 O at 1.81 Å, where Nb had 4 O at 1.87 Å. At a charge of 0, with one unpaired electron and 81% of the atoms' spin on one W, it has 4 O at 1.86 to 1.89 Å, where Nb had 4 O at 1.87 Å. At a charge of −1, with two unpaired electrons and 83% of the atoms' spin on one W and one Nb, it has 4 O at 1.86 to 1.91 Å, where Nb had 4 O at 1.87 Å, and lies 0.3 Å off the site.", "Where a closed shell's last filled and first empty orbitals lay close in energy and were at least partly localised, our DFT code relaxed it in r²SCAN both without spin and as a triplet. For the charge of −1, where they lay 0.18 eV apart, the triplet was then relaxed in VASP too, and there it lies 0.42 eV lower than the closed shell, and so takes its place. No state with opposed spins and no net moment was sought.", "At a charge of 0 the defect can capture a hole from the valence-band top, which frees 4.19 eV. The energy that the atoms then give to phonons is too sensitive to the small forces that were left on the initial structure, so it isn't given, and nor is what follows from it. Any error in HSE06's gap passes into these energies. The hole is taken from its band's edge, though by this method it first traps itself in this crystal, by 0.40 eV, which would lower the zero-phonon line by as much.", "O₂ is taken as no richer than at 1000 K and 1 bar, and all else is at 0 K. With the Fermi level less than 3.65 eV above the valence-band top its energy is below zero, so it would form until it had pushed the Fermi level back.", "The level (0/−1) lies inside r²SCAN's own conduction band, and would leave the gap if it moved with that edge to HSE06's. By this method, the last electron at a charge of −1 is bound hardly more deeply, if at all, than one that traps itself in the perfect crystal, which gains 0.70 eV with its self-interaction avoided. So it may belong or pass to the host, and that charge may not be stable. Each charge's spin was chosen in PBEsol, unless a triplet was run as above, and at a k-point that splits degenerate levels, so a higher one may be the true one. Only the nearest neighbours are listed, so longer bonds may be left out. In such a compound of Nb, HSE06's gap may be too wide as well as too narrow, and the levels' depths err with it. The edges' error also passes into the formation energies of charged states, and of those with a shallow or localised carrier.", "Another form of this crystal is 3 meV per atom lower, so this one may be unstable to a distortion that this supercell can't hold."]}, "run_times": {"this_property": ["Our DFT code, r²SCAN single point, 5 runs: from 5 s (12 atoms, 75 k-points) to 20 s (60 atoms, 1 k-point, spin-polarised, charged cell) on 4 vCPUs, summing to 64 s.", "Our DFT code, HSE06 single point with band energies (12 atoms, 32 k-points, bands at 3 k-points): 29 s on 16 vCPUs (AMD EPYC).", "Our DFT code, r²SCAN single point with band energies (12 atoms, 128 k-points, bands at 4 k-points): 8 s on 4 vCPUs (AMD EPYC).", "Our DFT code, r²SCAN DFPT Γ-point phonons, permittivity and Born charges with their ground state (12 atoms, 75 k-points, further k-points of its own for the field's response): 14 s on 16 vCPUs (AMD EPYC).", "pydefect, finite-size charge corrections, 12 runs: 2 to 3 s each on 4 vCPUs, summing to 27 s.", "Our DFT code, r²SCAN relaxation of a supercell's atoms, to compare its spins, 2 runs (60 atoms, 1 k-point): 2.3 min (6 steps) and 8.6 min (spin-polarised, 8 steps) on 4 vCPUs (Intel Xeon).", "Its runs, timed or not, include those on the perfect crystal, and any on an element, but not those behind its hull of competing phases."]}}